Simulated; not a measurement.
{"formula": "UNpO4", "space_group": "R-3m", "property": "relaxed structure and formation energy", "method": {"name": "r²SCAN+U (U = 1 eV on uranium)", "program": "dft", "known_error": "On oxides and halides of Ce and uranium in our tests, it missed measured formation enthalpies by 0.04 eV per atom on average."}, "notes": ["A learned potential took the relaxation's first steps, and DFT finished it. No distortion of lower symmetry was looked for, except any that an order of spins or orbitals brings, so the crystal may be unstable against one.", "The values with spin–orbit coupling rest on a further run, with no atom moved and the spins started along c. All the others leave it out.", "The hull is built from a list of measured and predicted phases of these elements, in the same method. Most of those were relaxed by a learned potential and then loosely by DFT, which in a few left the potential's cell as it was.", "The energies of the metals with a U, and of O₂, F₂ and Cl₂, each have a shift that is fitted to measured formation enthalpies.", "A label such as O1 counts that element's sites, in the structure's order.", "Our list of phases has no other structure of this formula, so none was compared.", "A partly filled 5f shell has several states in r²SCAN, and a calculation can end in one that is up to 0.1 eV per atom above the lowest, with another gap and another ranking of the magnetic orders.", "The moments on uranium and neptunium are the spins alone, without the orbital moment, which opposes the spin and is usually as large or larger. The real moments on uranium and neptunium, and their order, may be quite different, or they may vanish.", "Uranium and neptunium have no stable isotopes, so this crystal is radioactive.", "The formation energy isn't corrected for spin–orbit coupling.", "r²SCAN+U can choose the wrong magnetic order, or give one to a crystal that really has none."], "caution": "Some of these results are doubtful; see the notes after them.", "values": {"formation_energy_eV_per_atom": -3.735, "energy_above_hull_meV_per_atom": 7, "band_gap_eV": 0.66, "gap_is_direct": false, "least_direct_gap_eV": 0.75, "density_g_per_cm3": 11.04, "volume_Å3_per_atom": 13.52, "magnetic_order": "ferromagnetic", "kind_of_order_is_decided_in_this_method": true, "net_moment_μB_per_formula_unit": 5.0, "band_gap_with_spin_orbit_eV": 0.67, "dimensions_of_bonding": 3, "is_polar": false, "nearest_neighbours_Å": {"Np–O": 2.35, "U–O": 2.36}, "neighbours": {"U": "8 O (6 at 2.36 and 2 at 2.38 Å) [UO₈ cube]", "Np": "8 O (6 at 2.35 and 2 at 2.37 Å) [NpO₈ cube]", "O1": "3 Np at 2.35 Å and 1 U at 2.38 Å", "O2": "3 U at 2.36 Å and 1 Np at 2.37 Å"}, "shortest_distances_of_other_pairs_Å": {"U–U": 3.84, "Np–Np": 3.84, "U–Np": 3.87}, "lowest_mixture_of_other_formulas": [{"formula": "U3Np4O14", "space_group": "C2", "share_of_atoms": 0.5, "formation_energy_eV_per_atom": -3.748, "structure_is_by_analogy": true}, {"formula": "U4Np3O14", "space_group": "P-1", "share_of_atoms": 0.5, "formation_energy_eV_per_atom": -3.736, "structure_is_by_analogy": true}], "energy_above_that_mixture_meV_per_atom": 7}, "structure": {"cell": {"a": 3.844, "c": 19.013}, "sites": [["U", "3a", 0, 0, 0], ["Np", "3b", 0, 0, 0.5], ["O", "6c", 0, 0, 0.1254], ["O", "6c", 0, 0, 0.3752]], "relaxed_in": "r²SCAN+U (U = 1 eV on uranium)", "before_relaxation": {"source": "a calculated one from the Alexandria database", "space_group": "R-3m", "cell": {"a": 3.829, "c": 18.71}, "sites": [["U", "3a", 0, 0, 0], ["Np", "3b", 0, 0, 0.5], ["O", "6c", 0, 0, 0.1225], ["O", "6c", 0, 0, 0.3728]]}}, "notes_on_the_results": {"notes": ["Through its 8 O, U shares edges with 6 U and 6 Np. Through its 8 O, Np shares edges with 6 U and 6 Np.", "The formation energy is relative to uranium's fitted energy, α-Np and O₂'s fitted energy.", "The relaxed crystal is itself among the listed phases, one from Alexandria.", "An order of the f orbitals strains the crystal by up to 1.2% and shifts atoms by up to 0.02 Å, which is averaged out in the structure that is given. Before that averaging, U has 8 O (4 at 2.33, 2 at 2.39 and 2 at 2.41 Å); Np has 8 O (4 at 2.34 and 4 at 2.37 Å).", "Occupations of the f shells' natural orbitals, out of 1 for each spin, with U = 1 eV on uranium: U, majority 0.97 × 2, 0.16, 0.08, 0.07, 0.05 × 2 and minority 0.13, 0.05 × 3, 0.04 × 2, 0.03. These 5f orbitals are found without spin–orbit coupling, which would mix them, so the real states are combinations of them.", "The electrons with a U may settle in several states, and this is the lowest that a search found in this cell. The orbitals with a U have less symmetry than the starting structure, and the atoms were free to follow. An order of f orbitals can distort a crystal far more here than it really does.", "The band gap is indirect, from a point near k = (0.19, 0.2, 1.46) to the zone-boundary point k = (0.5, 0, 0.5). Both edges of the gap belong to the majority spin. The least direct gap within one spin lies at the zone-boundary point k = (0.5, 0, 0.5). r²SCAN puts the filled 5f levels of neptunium too high and the empty ones too low, so the real gap may be much wider than r²SCAN's, as it was by 1.5 to 2 eV in our tests of three dioxides. Here k is in the reciprocal axes of the conventional cell.", "Spin–orbit coupling changes the gap by at most a third, and on average narrows the direct gaps by under a third of the least one, so the bands are taken not to be inverted by it."]}, "run_times": {"relaxation_and_ground_state": ["The learned potential PET-OMat, first guess at the structure, which DFT may not use (6 atoms): 9 s on 4 vCPUs (AMD EPYC).", "r²SCAN+U single point, 15 runs: from 11 s (6 atoms, 64 k-points, spin-polarised, light settings) to 4.6 min (12 atoms, 128 k-points, spin-polarised, light settings) on 4 vCPUs (Intel Xeon), summing to 22 min.", "r²SCAN+U single point, 5 runs (spin-polarised, light settings): from 39 s (12 atoms, 128 k-points) to 76 s (24 atoms, 64 k-points) on 16 vCPUs (Intel Xeon), summing to 4.3 min.", "r²SCAN+U search for the lowest filling of the orbitals, 3 runs (6 atoms, 32 k-points, spin-polarised, light settings): 21 to 86 s each on 4 vCPUs (Intel Xeon), summing to 3.2 min.", "r²SCAN+U relaxation (6 atoms, 256 k-points, spin-polarised, 9 steps): 5.5 min on 4 vCPUs (Intel Xeon).", "r²SCAN+U relaxation, 5 runs (spin-polarised): from 67 s (6 atoms, 500 k-points, 3 steps) to 2.3 min (6 atoms, 240 k-points, 10 steps) on 16 vCPUs, summing to 8.0 min.", "r²SCAN+U single point with band energies (6 atoms, 480 k-points, bands at 396 k-points, spin-polarised): 33 s on 16 vCPUs (Intel Xeon).", "r²SCAN+U single point with band energies, 3 runs (6 atoms, spin-polarised): from 54 s (160 k-points, bands at 18 k-points) to 2.0 min (480 k-points, bands at 15 k-points) on 4 vCPUs (Intel Xeon), summing to 4.8 min.", "r²SCAN+U+SOC single point with band energies, 2 runs (6 atoms, 160 k-points): 26 s (bands at 18 k-points) and 57 s (with a search for the band edges over many further k-points) on 16 vCPUs (AMD EPYC).", "Together these used 6.2 vCPU-hours."]}}